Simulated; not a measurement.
{"formula": "Ni4Ga3Si", "space_group": "R3", "property": "optical response and colour of a metal", "method": {"name": "r²SCAN", "program": "dft", "known_error": "In our tests on 21 metals, its reflectance near 633 nm missed the measured one by 4 percentage points in the median, but by 19 to 28 in copper, TiN and AuAl₂, and in an earlier test by 38 in VN."}, "notes": ["The spectrum is that of independent particles, without local fields or spin–orbit coupling. The free electrons' damping isn't calculated, but taken as 0.1 eV. The transitions between bands are smeared by 0.1 eV, and their lifetimes, which would smooth peaks and dips, are left out.", "A reflectance is a flat surface's at normal incidence, and the colour is that of its mirror reflection in daylight. They and ε are means over polarisations. The film is free-standing and has that mean ε, and the sunlight is AM1.5G. The sphere is far smaller than the wavelength, and a value for a range is a mean over photon energy.", "The lowest plasmon is taken as the first energy at which ε₁ rises through zero with an ε₂ under 2, or under 5 if that zero is sharp. The strongest peak of energy loss can lie far higher. Over 8 eV ε₁ often grazes zero, so the plasmon can be many eV wide, and another zero could have counted. Its energy hasn't been tested against measurement."], "values": {"unscreened_plasma_energy_of_free_electrons_eV": 4.2, "polarisation_of_plasmon_and_onset": "none, as they are those of the mean ε", "lowest_plasmon_eV": 18.16, "interband_onset_eV": null, "reflectance_percent": {"450 nm": 49, "550 nm": 53, "633 nm": 56, "650 nm": 56}, "permittivity_at_633_nm": {"ε1": 4.0, "ε2": 27}, "interband_ε2": {"0.5 eV": 9.0, "0.75 eV": 23, "1 eV": 31, "1.25 eV": 26, "1.5 eV": 21, "2 eV": 25, "3 eV": 15, "5 eV": 12}, "colour_CIELAB": {"L*": 78, "a*": 0, "b*": 4, "C*": 4}, "sunlight_absorbed_by_an_opaque_piece_percent": 46, "daylight_through_a_10_nm_film_percent": 21, "width_of_hyperbolic_range_eV": 0.0, "absorption_of_a_small_sphere_in_water_um2_per_um3": {"400 to 700 nm": 13, "700 to 1350 nm": 4.8}, "mean_interband_ε2_from_800_to_2500_nm": 24}, "structure": {"cell": {"a": 6.511, "c": 7.789}, "sites": [["Ni", "3a", 0, 0, 0], ["Ni", "9b", 0.0302, 0.2625, 0.4924], ["Ga", "9b", 0.1085, 0.709, 0.918], ["Si", "3a", 0, 0, 0.7093]], "relaxed_in": "r²SCAN", "starting_structure": "a calculated one from the Materials Project"}, "ground_state": {"method": "r²SCAN", "program": "dft", "energy_above_hull_meV_per_atom": 36, "magnetic_order": "none"}, "notes_on_the_results": {"notes": ["The free electrons' plasma energy is 4.20 eV (4.2 across c and 4.3 along c). The mean ε₁ first rises through zero at 0.64 eV, but with an ε₂ of 21 that is too damped to count as a plasmon. The lowest zero that is sharp, or has little loss, is the plasmon at 18.16 eV.", "Up to 8 eV, the mean ε₂ of the transitions between bands has local peaks of 32 at 1.0 eV, 27 at 1.9 eV and 13 at 5.5 eV. It is already over 1 at 0.3 eV, the lowest energy that is looked at, so no onset is given. A clear window, in which it stays under 1 just above the plasmon, is looked for only where the plasmon lies under 5 eV.", "At 633 nm, depending on the polarisation, it reflects 56% across c and 58% along c, a contrast of 2 points.", "The absorption of a small sphere of it in water has no strong, clear peak between 0.5 and 5 eV, but rises to 39 μm² per μm³ by 5 eV. The sphere's plasmon needs ε₁ near −3.5 and a small ε₂.", "From 2.97 eV to 3.18 eV, ε₁ is negative for one polarisation and positive for another. But to count as hyperbolic it has to be larger in size than ε₂ in both, and no such range is 0.05 eV wide. Within that stretch it comes nearest at 3.08 eV, where ε is −0.21 + 14i across c and 0.64 + 15i along c."]}, "run_times": {"this_property": ["r²SCAN single point with independent-particle optics (8 atoms, 648 k-points, 111 bands, k·p interpolation between the k-points): 2.0 min on 4 vCPUs (AMD EPYC)."]}}